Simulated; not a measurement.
{"formula": "C14H15ClO2", "space_group": "P2_1", "property": "spin–orbit splittings at the band edges", "method": {"name": "r²SCAN with spin–orbit coupling", "program": "dft", "known_error": "In our tests on 11 semiconductors with no atom heavier than tellurium, r²SCAN's split-off energies were typically 5% under the measured ones (in Carrier and Wei, arXiv:cond-mat/0403409), while its gaps are usually too narrow, and its spin splittings have had only one test against measurement (Sakano et al., arXiv:1205.3005)."}, "notes": ["The bands, and so the gap, were made self-consistent with spin–orbit coupling, with no atom moved.", "Coordinates of k are in the reciprocal axes of the conventional cell.", "The remaining notes are on the crystal's structure and ground state.", "In a crystal of molecules, the gap in r²SCAN+rVV10 was typically 35 to 45% narrower than by G₀W₀ in our tests."], "values": {"r²SCAN_gap_without_the_coupling_eV": 3.96, "r²SCAN_gap_with_the_coupling_eV": 3.96, "valence_top_at": "near k = (0.48, 0.23, −0.46)", "conduction_bottom_at": "zone-boundary point k = (0.5, 0, −0.5)", "valence_spin_splitting_meV": 0, "conduction_spin_splitting_meV": 0, "conduction_spin_splitting_coefficient_α_eV_Å": "under 0.05"}, "structure": {"cell": {"a": 6.434, "b": 6.304, "c": 14.415, "beta": 96.24}, "sites": [["C", "2a", 0.014, -0.0055, 0.1441], ["C", "2a", 0.0185, 0.8932, 0.3151], ["C", "2a", 0.0168, 0.1495, 0.6876], ["C", "2a", 0.0292, 0.5692, 0.4125], ["C", "2a", 0.0776, 0.5, 0.7725], ["C", "2a", 0.0892, 0.5734, 0.9384], ["C", "2a", 0.1329, 0.5386, 0.2524], ["C", "2a", 0.2457, 0.6368, 0.4501], ["C", "2a", 0.253, 0.9379, 0.3416], ["C", "2a", 0.2719, 0.5992, 0.7727], ["C", "2a", 0.2866, 0.661, 0.9369], ["C", "2a", 0.3611, 0.5795, 0.2939], ["C", "2a", 0.3669, 0.7324, 0.3776], ["C", "2a", 0.3773, 0.6806, 0.8542], ["H", "2a", 0.0259, 0.3953, 0.4151], ["H", "2a", 0.0187, 0.5625, 1.0032], ["H", "2a", 0.0614, 0.4544, 0.6271], ["H", "2a", 0.0819, 0.1259, 0.5407], ["H", "2a", 0.0994, 0.3691, 0.2514], ["H", "2a", 0.1064, 0.5933, 0.1802], ["H", "2a", 0.1674, 0.9255, 0.1418], ["H", "2a", 0.1789, 0.1154, 0.7144], ["H", "2a", 0.3262, 0.9851, 0.2792], ["H", "2a", 0.3406, 0.6122, 0.7075], ["H", "2a", 0.4205, 0.1221, 0.4301], ["H", "2a", 0.4395, 0.4315, 0.3162], ["H", "2a", 0.4514, 0.652, 0.2421], ["H", "2a", 0.4731, 0.2689, 0.5933], ["H", "2a", 0.5298, 0.754, 0.8545], ["O", "2a", 0.2717, 0.1035, 0.4081], ["O", "2a", 0.3135, 0.6174, 0.5326], ["Cl", "2a", 0.4297, 0.7348, 0.041]], "relaxed_in": "r²SCAN+rVV10", "starting_structure": "a measured one from the Crystallography Open Database"}, "ground_state": {"method": "r²SCAN+rVV10", "program": "dft", "energy_above_hull_meV_per_atom": 166, "magnetic_order": "none"}, "notes_on_the_results": {"notes": ["Without the coupling, neither edge is a threefold level that lies clear of the other bands, so no split-off energy is given.", "Spins at the valence edge: the band's two branches lie within 1 meV of each other. The edge is a valley away from the k-points at which time reversal makes them meet, so it has no linear coefficient.", "Spins at the conduction edge: the band's two branches lie within 1 meV of each other. Near the zone-boundary point k = (0.5, 0, −0.5) they have no splitting that is linear in k, or one with a coefficient under 0.05 eV Å."]}, "run_times": {"this_property": ["r²SCAN single point, 2 runs (64 atoms): 12 s (18 k-points) and 32 s (64 k-points) on 16 vCPUs (AMD EPYC).", "r²SCAN single point with band energies, 3 runs (64 atoms, 18 k-points): from 25 s (bands at 30 k-points) to 28 s (bands at 58 k-points) on 16 vCPUs, summing to 80 s.", "r²SCAN+SOC single point with band energies (64 atoms, 18 k-points, with a search for the band edges over many further k-points): 2.3 min on 16 vCPUs (AMD EPYC).", "Together these used 69 vCPU-minutes."]}}